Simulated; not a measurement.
{"subject": "Diffusion of N as an interstitial along the coincidence interface of Si-terminated CoSi2(111) with Ti(0001)", "series": ["Interstitials diffusing along the coincidence interface of Si-terminated CoSi2(111) with Ti(0001), in which the moving element changes", "Diffusion of N as an interstitial along interfaces of CoSi2 (fluorite), in which the liner or cap changes"], "method": "Plane-wave PAW r²SCAN, at a cutoff of 510 eV, with no spin–orbit coupling, zero-point energy, tunnelling or entropy. The periodic cell has 153 sites and one defect, 9.9 Å from its images. Its size is fixed, as are the atoms at its second interface, 15.2 Å away through the CoSi2 and 9.3 Å on the other side. The perfect crystal's cell has 96 sites, and meshes that are about as dense. A learned potential proposed the defect's forms and the hops between them, some of several atoms at once, from 4.5 Å into the CoSi2, where heights are negative, to 1.0 Å beyond the interface. The guest wasn't tried on the sites of the Ti or inside that, where it may lie lower. An optimiser of ours then relaxed on r²SCAN's forces the forms that might be lowest, and the forms and saddles of the lowest routes, aiming at 0.03 eV/Å, on 4 k-points and with a Gaussian smearing of 0.25 eV. Those runs had no spin. Hops in which atoms pass from site to site in a ring round the cell, or that take an antisite about half its width from the rest of the defect, were left out. Each relaxed hop was traced from end to end, in steps that move no atom by more than about 1 Å, so a short one may have no points but its ends and its top. No frequencies were calculated. Each energy is a single point on 30 k-points, with a search for lower electronic states, extrapolated from a smearing of 0.15 eV. There the program solves a few k-points and interpolates to the rest, and the search's trials take a coarser mesh. The other methods are such single points on r²SCAN's deciding structures, on 30 k-points, scaled to their own volume of CoSi2: PBEsol (480 eV, lengths × 0.9993) and RPBE (480 eV, lengths × 1.0144). Lengths, charges and moments are r²SCAN's. A route is a chain of hops that carries N on without end, at least partly along the named direction, and its migration barrier is its highest point over that defect's lowest form. Each migration barrier counts from the lowest state in its own cell, so where the interface binds the mover it can have a higher one than the crystal and still carry more.", "known_errors": "In random cases without a gap, a second search, twice as hard and on another potential, changed the easiest direction's value by 0.03 eV on average (2% of the mean value), and by over 0.1 eV in 4 of 32, and the other direction's by 0.02 eV on average (1% of the mean value), and by over 0.1 eV in 3 of 32. In tests, mostly of metals' grain boundaries, a new search in a cell of about twice the area changed the easiest direction's value by 0.15 eV on average (8% of the mean value), and by over 0.1 eV in 7 of 12, and the other direction's by 0.13 eV on average (6% of the mean value), and by over 0.1 eV in 3 of 11. One ordered boundary or interface at 0 K isn't a real one, which is more disordered and has many routes. ", "lab_check": "This sort missed its lab check, of activation energies along wires' interfaces. Differences between liners or caps were off by 0.39 eV, or 128% of their measured size. Real liners and caps are often amorphous, and ours are crystals.", "clean_interface": {"method": "r²SCAN", "surface_cells_of_wire_and_partner": [7, 12], "angle_between_their_shortest_lattice_vectors_deg": 10.9, "wire_strain_percent": 0, "partner_principal_strains_percent": [-2.2, -2.2], "wire_thickness_A": 15.2, "partner_thickness_A": 9.3, "wire_atoms_in_a_full_layer": 21, "wire_atoms_added_at_the_interface": 0, "wires_outer_layers": [{"atoms": 21, "spacing_from_the_partners_first_layer_A": 2.54}], "pairs_across_the_interface": {"Co-Ti": {"shortest_A": 2.64, "within_3.43_A": {"pairs_per_nm2": 22.2, "mean_A": 2.83}}, "Si-Ti": {"shortest_A": 2.46, "within_3.25_A": {"pairs_per_nm2": 37.4, "mean_A": 2.69}}}, "a_layer_of_the_wire": "It has 3 planes, over which its values are means. The outermost plane is 1.81 Å from the partner's first layer.", "work_of_separation_J_m2": 4.07, "work_of_parting_one_layer_within_the_wire_J_m2": 3.36, "partner": "Every layer of it has distorted, by 0.51 to 0.93 Å.", "doubts": ["Some of these results are doubtful; see the notes after them."], "found_by": "learned potentials' searches over translations and the number of the wire's formula units, with the lowest forms relaxed in r²SCAN. The orientation and termination were chosen, and the interface was kept sharp.", "notes_on_the_results": {"doubts": ["It has an electronic state 0.18 eV a cell below the one in which it was relaxed."]}}, "doubts": ["Some of these results are doubtful; see the notes after them."], "structures": {"of": "N as an interstitial, at the interface, relaxed in r²SCAN", "cell_A": [[9.3964, 3.255, 0.0], [-7.5171, 6.51, 0.0], [0.0, 0.0, 24.5495]], "interface_at_z_A": 12.27, "symbols": "Si Si Si Si Si Si Si Co Co Co Co Co Co Co Si Si Si Si Si Si Si Ti Ti Ti Ti Ti Ti Ti Ti Ti Ti Ti Ti Si Si Si Si Si Si Si Co Co Co Co Co Co Co Si Si Si Si Si Si Si Si Si Si Si Si Si Si Co Co Co Co Co Co Co Si Si Si Si Si Si Si Si Si Si Si Si Si Si Co Co Co Co Co Co Co Si Si Si Si Si Si Si Si Si Si Si Si Si Si Co Co Co Co Co Co Co Si Si Si Si Si Si Si Ti Ti Ti Ti Ti Ti Ti Ti Ti Ti Ti Ti Ti Ti Ti Ti Ti Ti Ti Ti Ti Ti Ti Ti Ti Ti Ti Ti Ti Ti Ti Ti Ti Ti Ti Ti N", "lowest_form_A": [[0.0, 0.01, 22.32], [-1.72, 3.3, 22.28], [-3.8, 6.37, 22.28], [1.96, 3.3, 22.22], [-0.1, 6.63, 22.28], [5.57, 3.31, 22.22], [3.75, 6.43, 22.22], [-0.02, 8.79, 22.92], [5.71, 5.49, 22.81], [-5.71, 5.36, 22.92], [0.1, 2.15, 22.92], [-1.88, 5.43, 22.82], [3.78, 2.09, 22.81], [1.8, 5.47, 22.81], [7.54, 4.41, 23.76], [-3.76, 4.34, 23.73], [1.92, 1.04, 23.76], [0.01, 4.34, 23.73], [-1.88, 7.61, 23.73], [3.76, 4.35, 23.66], [1.82, 7.59, 23.76], [1.88, 1.01, 20.95], [-2.58, 3.98, 19.99], [-2.79, 6.77, 19.99], [3.94, 2.81, 20.15], [0.18, 2.94, 20.34], [-0.26, 5.55, 19.99], [-0.75, 8.46, 20.34], [2.34, 4.96, 20.15], [1.81, 7.65, 20.95], [7.6, 4.39, 20.95], [5.0, 5.27, 20.15], [-5.06, 4.9, 20.34], [-5.64, 5.41, 0.69], [0.03, 2.18, 0.69], [-1.87, 5.43, 0.64], [3.77, 2.17, 0.64], [1.88, 5.43, 0.64], [-0.01, 8.7, 0.69], [5.65, 5.44, 0.64], [1.87, 7.59, 1.45], [7.52, 4.37, 1.45], [-3.74, 4.34, 1.44], [1.91, 1.08, 1.45], [0.01, 4.35, 1.44], [-1.88, 7.6, 1.44], [3.77, 4.35, 1.37], [0.01, 0.01, 2.21], [-1.87, 3.27, 2.22], [-3.74, 6.51, 2.22], [1.9, 3.26, 2.2], [-0.0, 6.51, 2.22], [5.64, 3.26, 2.2], [3.77, 6.51, 2.2], [-3.74, 4.34, 3.74], [1.9, 1.09, 3.75], [0.02, 4.35, 3.74], [-1.86, 7.6, 3.74], [3.78, 4.34, 3.71], [1.89, 7.6, 3.75], [7.54, 4.35, 3.75], [3.77, 6.51, 4.5], [0.02, 0.01, 4.51], [-1.86, 3.26, 4.51], [-3.74, 6.51, 4.51], [1.9, 3.26, 4.5], [0.02, 6.52, 4.52], [5.66, 3.26, 4.5], [-5.62, 5.42, 5.27], [0.02, 2.17, 5.28], [-1.86, 5.43, 5.28], [3.78, 2.17, 5.27], [1.89, 5.42, 5.28], [0.02, 8.69, 5.28], [5.66, 5.43, 5.27], [-1.85, 3.26, 6.81], [-3.73, 6.5, 6.81], [1.91, 3.25, 6.8], [0.02, 6.52, 6.81], [5.67, 3.26, 6.8], [3.77, 6.51, 6.8], [0.02, 0.01, 6.8], [5.67, 5.44, 7.58], [-5.62, 5.42, 7.56], [0.02, 2.18, 7.58], [-1.85, 5.43, 7.58], [3.8, 2.15, 7.58], [1.88, 5.42, 7.59], [0.03, 8.69, 7.58], [-3.74, 4.36, 8.36], [1.9, 1.09, 8.35], [0.01, 4.33, 8.39], [-1.82, 7.59, 8.38], [3.78, 4.34, 8.28], [1.91, 7.59, 8.36], [7.55, 4.34, 8.37], [0.0, 2.16, 9.84], [-1.83, 5.42, 9.84], [3.81, 2.19, 9.82], [1.87, 5.41, 9.85], [0.08, 8.69, 9.85], [5.68, 5.44, 9.83], [-5.64, 5.45, 9.8], [7.56, 4.31, 10.73], [-3.76, 4.43, 10.7], [1.89, 1.11, 10.69], [-0.08, 4.28, 10.78], [-1.73, 7.57, 10.73], [3.79, 4.33, 10.58], [1.96, 7.6, 10.71], [-2.09, 3.2, 11.43], [-3.66, 6.71, 11.2], [1.93, 3.3, 11.34], [0.17, 6.37, 11.42], [5.64, 3.27, 11.3], [3.81, 6.43, 11.29], [0.07, -0.02, 11.46], [-5.26, 5.42, 12.53], [-0.13, 2.34, 12.6], [-1.96, 5.47, 12.71], [4.97, 1.85, 13.38], [2.32, 1.59, 13.3], [0.87, 4.68, 13.46], [0.0, 8.51, 12.67], [3.69, 4.29, 13.22], [2.21, 6.94, 13.3], [0.24, 0.04, 14.17], [6.84, 4.43, 13.33], [5.33, 6.56, 13.47], [1.24, 0.49, 16.41], [-1.98, 3.88, 15.19], [-3.5, 6.26, 15.06], [3.18, 2.69, 15.57], [0.51, 2.9, 15.42], [-0.65, 6.27, 15.19], [6.51, 2.33, 15.47], [2.63, 5.4, 15.59], [1.46, 7.88, 15.86], [7.94, 4.42, 15.92], [5.23, 4.61, 15.53], [3.98, 7.73, 15.49], [-4.64, 6.13, 18.02], [-1.04, 2.76, 17.95], [-1.96, 5.5, 17.64], [-2.79, 8.15, 17.49], [1.88, 2.36, 18.16], [0.74, 4.91, 17.42], [0.03, 7.5, 18.0], [3.82, 4.33, 17.9], [2.82, 7.08, 18.18], [-0.03, -0.0, 18.97], [6.54, 3.85, 18.22], [-3.78, 3.3, 17.46], [-3.69, 6.69, 13.06]], "top_of_the_easiest_route_A": [[0.0, 0.01, 22.32], [-1.72, 3.3, 22.28], [-3.8, 6.37, 22.28], [1.96, 3.3, 22.22], [-0.1, 6.63, 22.28], [5.57, 3.31, 22.22], [3.75, 6.43, 22.22], [-0.02, 8.79, 22.92], [5.71, 5.49, 22.81], [-5.71, 5.36, 22.92], [0.1, 2.15, 22.92], [-1.88, 5.43, 22.82], [3.78, 2.09, 22.81], [1.8, 5.47, 22.81], [7.54, 4.41, 23.76], [-3.76, 4.34, 23.73], [1.92, 1.04, 23.76], [0.01, 4.34, 23.73], [-1.88, 7.61, 23.73], [3.76, 4.35, 23.66], [1.82, 7.59, 23.76], [1.88, 1.01, 20.95], [-2.58, 3.98, 19.99], [-2.79, 6.77, 19.99], [3.94, 2.81, 20.15], [0.18, 2.94, 20.34], [-0.26, 5.55, 19.99], [-0.75, 8.46, 20.34], [2.34, 4.96, 20.15], [1.81, 7.65, 20.95], [7.6, 4.39, 20.95], [5.0, 5.27, 20.15], [-5.06, 4.9, 20.34], [-5.63, 5.41, 0.68], [0.04, 2.18, 0.69], [-1.86, 5.43, 0.64], [3.78, 2.17, 0.64], [1.88, 5.43, 0.64], [0.0, 8.71, 0.68], [5.66, 5.44, 0.64], [1.88, 7.59, 1.45], [7.53, 4.37, 1.45], [-3.74, 4.34, 1.44], [1.92, 1.09, 1.45], [0.02, 4.35, 1.44], [-1.87, 7.6, 1.44], [3.77, 4.35, 1.37], [0.02, 0.01, 2.21], [-1.86, 3.28, 2.21], [-3.73, 6.51, 2.21], [1.9, 3.27, 2.2], [0.01, 6.51, 2.21], [5.65, 3.27, 2.2], [3.78, 6.51, 2.2], [-3.72, 4.34, 3.74], [1.92, 1.09, 3.74], [0.04, 4.35, 3.74], [-1.85, 7.6, 3.74], [3.79, 4.35, 3.7], [1.91, 7.61, 3.75], [7.55, 4.35, 3.74], [3.79, 6.51, 4.5], [0.04, 0.01, 4.5], [-1.84, 3.26, 4.51], [-3.72, 6.51, 4.5], [1.92, 3.26, 4.5], [0.04, 6.52, 4.51], [5.67, 3.27, 4.49], [-5.6, 5.43, 5.26], [0.04, 2.18, 5.28], [-1.84, 5.43, 5.27], [3.8, 2.17, 5.27], [1.92, 5.43, 5.27], [0.04, 8.69, 5.26], [5.68, 5.43, 5.26], [-1.82, 3.27, 6.8], [-3.7, 6.51, 6.8], [1.94, 3.26, 6.8], [0.05, 6.52, 6.8], [5.69, 3.26, 6.79], [3.8, 6.51, 6.8], [0.05, 0.02, 6.79], [5.7, 5.44, 7.57], [-5.58, 5.44, 7.56], [0.05, 2.18, 7.59], [-1.82, 5.44, 7.57], [3.82, 2.16, 7.58], [1.91, 5.42, 7.58], [0.06, 8.7, 7.56], [-3.71, 4.36, 8.34], [1.93, 1.1, 8.36], [0.04, 4.33, 8.39], [-1.8, 7.61, 8.36], [3.82, 4.34, 8.27], [1.94, 7.6, 8.34], [7.58, 4.34, 8.36], [0.05, 2.16, 9.84], [-1.82, 5.43, 9.82], [3.84, 2.17, 9.83], [1.94, 5.39, 9.83], [0.09, 8.7, 9.82], [5.72, 5.44, 9.82], [-5.6, 5.48, 9.8], [7.59, 4.31, 10.72], [-3.7, 4.45, 10.68], [1.9, 1.11, 10.72], [-0.02, 4.3, 10.8], [-1.71, 7.59, 10.73], [3.84, 4.33, 10.57], [1.97, 7.6, 10.7], [-2.04, 3.21, 11.4], [-3.62, 6.7, 11.3], [1.99, 3.32, 11.36], [0.15, 6.44, 11.16], [5.69, 3.27, 11.33], [3.88, 6.45, 11.21], [0.02, -0.06, 11.49], [-5.3, 5.44, 12.49], [-0.09, 2.32, 12.56], [-1.79, 5.46, 12.69], [4.86, 1.75, 13.3], [2.29, 1.61, 13.34], [0.99, 4.59, 13.52], [-0.04, 8.29, 12.98], [3.79, 4.32, 13.22], [2.33, 6.92, 13.19], [0.32, 0.02, 14.16], [6.89, 4.44, 13.38], [5.44, 6.67, 13.34], [1.21, 0.42, 16.44], [-2.06, 3.78, 15.23], [-3.55, 6.25, 15.08], [3.15, 2.68, 15.56], [0.43, 2.82, 15.45], [-0.79, 6.23, 15.29], [6.22, 2.38, 15.55], [2.65, 5.38, 15.64], [1.34, 7.83, 15.68], [7.98, 4.18, 16.0], [5.26, 4.8, 15.52], [3.99, 7.7, 15.43], [-4.71, 6.1, 18.03], [-1.09, 2.71, 17.93], [-2.04, 5.46, 17.67], [-2.9, 8.08, 17.54], [1.84, 2.36, 18.15], [0.69, 4.87, 17.43], [-0.05, 7.52, 17.92], [3.82, 4.28, 17.87], [2.73, 7.11, 18.15], [-0.06, 0.0, 18.97], [6.48, 3.82, 18.22], [-3.92, 3.32, 17.59], [0.45, 6.52, 13.78]]}, "notes_on_the_results": {"doubts": ["For N as an interstitial, at the interface: the host can rebuild around it into a structure that is 0.29 eV lower in r²SCAN, at the relaxations' settings. That was set aside, so its forms here are only metastable, and a route through rebuilt ones might have a lower top.", "For N as an interstitial, at the interface: in r²SCAN, the cell without the defect is magnetic, which may be an artefact.", "For N as an interstitial, at the interface: it probably lies lower just beyond the searched zone, so it may not stay at the interface.", "For N as an interstitial, at the interface: the final single point at its lowest form is magnetic, which lowers it by 0.22 eV in r²SCAN, and it wasn't relaxed in that state.", "For N as an interstitial, at the interface: the final single point at its highest point along [-101] is magnetic, which lowers it by 0.24 eV in r²SCAN, and it wasn't relaxed in that state.", "For N as an interstitial, at the interface: the final single point at its highest point along [1-21] is magnetic, which lowers it by 0.24 eV in r²SCAN, and it wasn't relaxed in that state."]}, "run_times": ["search for forms and paths on the learned potential PET-MAD, 2 runs (154 atoms): 74 to 3,835 s each on 16 vCPUs (AMD EPYC).", "r²SCAN relaxations of forms, paths and saddles in the DFT code, 15 runs (154 atoms): 15 to 236 s each on one H100.", "force constants on the learned potential PET-MAD, from which DFT's optimiser starts, 10 runs (154 atoms): 52 to 253 s each on 8 vCPUs (AMD EPYC, Intel Xeon).", "search for forms and paths on the learned potential PET-MAD, 13 runs (154 atoms): 2 to 2,226 s each on 8 vCPUs (AMD EPYC, Intel Xeon).", "r²SCAN single point, with a search for lower electronic states, in the DFT code, 7 runs (154 atoms): 268 to 368 s each on one H100.", "PBEsol stresses of the perfect crystal, for its lattice, in the DFT code (3 atoms): 6 s on 16 vCPUs (AMD EPYC).", "PBEsol single point, with a search for lower electronic states, in the DFT code, 4 runs (153 to 154 atoms): 26 to 35 s each on one H100.", "RPBE stresses of the perfect crystal, for its lattice, in the DFT code (3 atoms): 6 s on 16 vCPUs (AMD EPYC).", "RPBE single point, with a search for lower electronic states, in the DFT code, 4 runs (153 to 154 atoms): 37 to 60 s each on one H100.", "r²SCAN single point, with a search for lower electronic states, in the DFT code (153 atoms): 238 s on one H200.", "r²SCAN single point, with a search for lower electronic states, in the DFT code (96 atoms): 340 s on 8 vCPUs (AMD EPYC).", "PBEsol single point, with a search for lower electronic states, in the DFT code (96 atoms): 219 s on 8 vCPUs (AMD EPYC).", "RPBE single point, with a search for lower electronic states, in the DFT code (96 atoms): 174 s on 8 vCPUs (AMD EPYC)."]}